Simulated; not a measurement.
{"formula": "La3Rh2", "space_group": "R-3", "property": "Bader charges", "method": {"name": "r²SCAN, with Bader's analysis of the density", "program": "our DFT code", "known_error": "In our tests on over 100 crystals, our DFT code's and VASP's mean charges of an element differed by 0.01 e in the median, and by about 0.3 e at most, in perchlorates, where our DFT code's match a calculation with all the electrons."}, "notes": ["Sites are numbered by element in the order of the structure's list, and are given only where an element's atoms differ by 0.05 e or more.", "A Bader charge is not an oxidation state: in a salt it's usually smaller, and in an alloy it also counts how the atoms share the space.", "Our own script averages the atoms' charges, and gives any maximum of the density on a bond between two like atoms of a non-metal or metalloid to those atoms.", "Electrons between the atoms, as in an electride, count as an atom's unless the density has a maximum there."], "caution": "The crystal's structure or ground state is in some doubt; see the notes after the results.", "structure": {"cell": {"a": 8.961, "c": 17.165}, "sites": [["La", "3a", 0, 0, 0], ["La", "6c", 0, 0, 0.2023], ["La", "18f", 0.0186, 0.2647, 0.593], ["Rh", "18f", 0.0196, 0.6141, 0.5709]], "relaxed_in": "r²SCAN", "starting_structure": "a calculated one from the Materials Project"}, "values": {"mean_charges_e": {"La": 1.1, "Rh": -1.65}, "charges_of_unlike_sites_e": {"La1": 1.11, "La2": 1.15, "La3": 1.08}, "mean_basin_volumes_Å3": {"La": 25.5, "Rh": 28.1}}, "ground_state": {"method": "r²SCAN", "program": "our DFT code", "energy_above_hull_meV_per_atom": 18, "magnetic_order": "ferromagnetic", "kind_of_order_is_decided_in_this_method": false}, "notes_on_the_results": {"notes": ["The remaining notes are on the crystal's structure and ground state.", "The magnetic order is undecided, since the lowest states are too close to rank with confidence. DFT often gives a metal weak moments that the real one lacks, so this one's may not be real."]}, "run_times": {"this_property": ["Our DFT code, r²SCAN single point with Bader charges (15 atoms, 324 k-points, spin-polarised): 6.5 min on 4 vCPUs (Intel Xeon)."]}}